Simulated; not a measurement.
{"formula": "YbTa2B6", "space_group": "P6/mmm", "property": "electric field gradients and quadrupole couplings", "method": {"name": "r²SCAN", "program": "dft", "known_error": "In our tests on 74 crystals, 83 quadrupole couplings of various elements lay typically 10% from the measured ones, and within 25% four times in five, though small ones can be far off."}, "notes": ["The gradients are for atoms at rest. Vzz is the tensor's principal value of largest size. A coupling is the size of eQVzz/h, for the isotope's tabulated quadrupole moment Q (Stone, IAEA, INDC(NDS)-0833, 2021). A site's number counts its element's sites in the structure's order.", "Spin–orbit coupling is left out, which can move the gradients at and beside Yb and Ta. In our tests it moved some heavy elements' by next to nothing, and Bi's in Bi₂Se₃ by over half.", "The remaining notes are on the crystal's structure and ground state.", "r²SCAN binds trivalent Yb too weakly, by about 0.6 eV for each Yb atom beyond its usual error, and divalent YbCl₂ by 0.4, in our tests against measurement. It also puts Yb's filled 4f levels too high, which narrows the gap of a compound of divalent Yb or closes it."], "caution": "Some of these results are doubtful; see the notes after them.", "structure": {"cell": {"a": 3.109, "c": 10.451}, "sites": [["Yb", "1a", 0, 0, 0], ["Ta", "2e", 0, 0, 0.3451], ["B", "2d", "1/3", "2/3", 0.5], ["B", "4h", "1/3", "2/3", 0.1836]], "relaxed_in": "r²SCAN", "starting_structure": "a guess, made by putting other elements into another crystal's structure, and relaxing or resizing it with learned potentials"}, "values": {"sites": {"Yb": {"Vzz_1e21_V_per_m2": null}, "Ta": {"Vzz_1e21_V_per_m2": 4.49, "asymmetry": 0.0, "isotope": "181Ta", "quadrupole_coupling_size_MHz": 344, "highest_NQR_line_MHz": 73.8}, "B1": {"Vzz_1e21_V_per_m2": -0.1, "asymmetry": 0.0, "Vzz_axis": "along c", "isotope": "11B", "quadrupole_coupling_size_MHz": 0.093, "highest_NQR_line_MHz": 0.047}, "B2": {"Vzz_1e21_V_per_m2": 0.19, "asymmetry": 0.0, "Vzz_axis": "along c", "isotope": "11B", "quadrupole_coupling_size_MHz": 0.186, "highest_NQR_line_MHz": 0.093}}}, "ground_state": {"method": "r²SCAN", "program": "dft", "energy_above_hull_meV_per_atom": 0, "magnetic_order": "none"}, "notes_on_the_results": {"notes": ["In 10²¹ V/m², Vzz comes out as −1.03 (asymmetry 0.00) at Yb. That isn't given as a value, since the f shell may be partly filled, and this calculation can't be relied on for which of its orbitals are filled.", "By Löwdin's projections, B1's p orbital along the axis of Vzz holds 0.93 electrons, and the two across it 0.85 each on average; B2's p orbital along the axis of Vzz holds 0.88 electrons, and the two across it 0.83 each on average. These counts move charge from anions to cations, so they compare only between sites with like neighbours, and to about 0.03 electron. In our tests an imbalance of under 0.2 electron followed the gradient poorly.", "At Ta, a coarser mesh of k-points may change the gradient by up to a quarter, or by 0.04 × 10²¹ V/m² where it is small.", "The remaining notes are on the crystal's structure and ground state.", "Spin–orbit coupling takes the ground state's density of states at the Fermi level from 0.28 to 0.67 per eV per atom. So large a change may come from a sharp peak, and is then unreliable."]}, "run_times": {"this_property": ["r²SCAN single point with electric field gradients (9 atoms, 5,408 k-points): 25 s on 16 vCPUs (Intel Xeon).", "r²SCAN single point with electric field gradients (9 atoms, 2,400 k-points): 66 s on 4 vCPUs (Intel Xeon).", "r²SCAN single point (9 atoms, 1,280 k-points): 26 s on 4 vCPUs (Intel Xeon).", "Together these used 13 vCPU-minutes."]}}